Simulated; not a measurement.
{"formula": "Cs3Hg2MnCl9", "space_group": "R-3m", "property": "refractive index and optical absorption", "method": {"name": "r²SCAN+U+rVV10 by independent particles, moved to HSE06's gap, without excitons, local fields, phonons or spin–orbit coupling", "program": "dft", "known_error": "We have no test on magnets, and in our tests on 54 other crystals with direct gaps over 1.2 eV, it missed the refractive index measured below the gap by 3% on average."}, "notes": ["In a magnet one shift for all transitions is crude, and those within an ion's own shell, which colour many such crystals, are missing. If p, d or f levels of Hg form a band edge, spin–orbit coupling mixes them, which can brighten a weak or forbidden transition, though not one that parity forbids, and can shrink the spread between polarisations.", "The onsets share the error of HSE06's gap. We have no test on such magnets, and in our tests on 44 magnetic insulators of 3d metals HSE06 missed the measured gap by 0.7 eV on average.", "The remaining notes are on the crystal's structure and ground state.", "In our tests on five chlorides and bromides, the gap in r²SCAN with a U was up to 1.5 eV too narrow.", "r²SCAN+U+rVV10 can choose the wrong magnetic order, or give one to a crystal that really has none."], "caution": "The crystal's structure or ground state is in some doubt; see the notes after the results.", "structure": {"cell": {"a": 7.347, "c": 28.275}, "sites": [["Cs", "3a", 0, 0, 0], ["Cs", "6c", 0, 0, 0.2212], ["Hg", "6c", 0, 0, 0.3873], ["Mn", "3b", 0, 0, 0.5], ["Cl", "9e", 0.5, 0, 0], ["Cl", "18h", 0.1631, 0.8369, 0.5529]], "relaxed_in": "r²SCAN+U+rVV10 (U = 1.7 eV on Mn)", "starting_structure": "a calculated one, made by putting other elements into a structure from the Materials Project or the Crystallography Open Database and relaxing it with the learned potential PET-OMat"}, "values": {"refractive_index_at_long_wavelengths": 1.86, "electronic_permittivity": 3.46, "refractive_index_at_589_nm": 1.93, "refractive_index_at_589_nm_by_polarisation": {"across c": 1.94, "along c": 1.92}, "birefringence_at_long_wavelengths": 0.008, "birefringence_at_589_nm": 0.016, "abbe_number": null, "onset_of_direct_absorption_at_1_per_μm_eV": 2.62, "onset_above_band_gap_eV": 0.38, "onset_of_direct_absorption_at_10_per_μm_eV": 3.96, "direct_absorption_at_589_nm_per_μm": 0, "efficiency_of_an_ideal_solar_cell_0.5_μm_thick_by_direct_absorption_percent": 8.9}, "ground_state": {"method": "r²SCAN+U+rVV10", "program": "dft", "energy_above_hull_meV_per_atom": 13, "magnetic_order": "antiferromagnetic", "kind_of_order_is_decided_in_this_method": false}, "notes_on_the_results": {"notes": ["Every transition is moved up by 0.77 eV, which makes the least direct gap 2.31 eV, as in HSE06. The band gap in HSE06 is 2.23 eV, and without phonons nothing is absorbed between the two.", "The transition across r²SCAN+U+rVV10's least direct gap is forbidden or nearly so: its Kane energy 2|p|²/m is under 0.01 eV. The first transition at that point whose mean Kane energy is 1 eV or more lies 1.23 eV higher.", "Direct absorption that is under 1 per μm, but can still matter in a thick piece, begins at the least direct gap of 2.31 eV.", "Some polarisation reaches 1 per μm at 2.59 eV, and at 3.66 eV all of them do, a spread of 1.07 eV. By axis, it is first reached at 2.60 eV across c and 3.66 eV along c.", "Up to 9 eV, the mean ε₂, smoothed by 0.1 eV, has peaks of 0.39 at 2.9 eV, 1.5 at 4.9 eV, 2.3 at 5.5 eV and 2.2 at 5.9 eV.", "The mean index rises by 0.0936 from 656 to 486 nm, for an Abbe number of 9.9, which doesn't count, since the crystal absorbs at or near those wavelengths.", "Sunlight (AM1.5G) offers 10.0 mA/cm² above the band gap of 2.23 eV, of which a film 500 nm thick on a mirror, with no reflection at its front, absorbs 5.0 by direct transitions. With only the radiative loss of a perfect absorber with that gap, a film's efficiency would be 8.9%.", "The remaining notes are on the crystal's structure and ground state.", "The magnetic order is undecided, since the lowest states are too close to rank with confidence. The spins lie 7.3 Å or more apart and hardly couple, so they would be paramagnetic at all but the lowest temperatures."]}, "run_times": {"this_property": ["HSE06 single point with band energies (30 atoms, 9 k-points, bands at 6 k-points, spin-polarised): 5.6 min on 32 vCPUs (Intel Xeon).", "r²SCAN+U+rVV10 single point with independent-particle optics (30 atoms, 64 k-points, 310 bands, k·p interpolation between the k-points, spin-polarised): 5.2 min on 16 vCPUs (Intel Xeon).", "r²SCAN+U+rVV10 single point with independent-particle optics (30 atoms, 64 k-points, 1 k-point for the optics, 66 empty bands, spin-polarised): 5.2 min on 16 vCPUs (Intel Xeon).", "Together these used 5.7 vCPU-hours."]}}